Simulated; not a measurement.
{"material": "Ag(001) on NbN(001) (rock salt structure)", "family": "metal films on conducting carbides and nitrides", "design": {"metal": "Ag(001)", "substrate": "NbN(001)"}, "interface": "Ag(001) on NbN(001) (rock salt structure)", "metal_structure": "fcc", "model": "A clean film on a clean face, at 0 K. It is strained to a common cell with at least six of its atoms to a layer, and never to a smaller one or a multiple of that, even where the two lattices match, so it usually meets the face at many different sites. The work of adhesion is the work to part them, or twice the metal's surface energy if that is less. The contact angle follows from it by the Young–Dupré equation.", "method": "r²SCAN+rVV10 with PAW at 450 eV, in the DFT code. The learned potential PET-MAD searched for the face's reconstruction and the film's placing, and DFT relaxed the lowest that it found, with the ceramic's lower half held and the film's outer layers rigid. There is no dipole correction. Each material's crystal and surface energy, and an insulator's band edges, were calculated once beforehand, and aren't among this design's timed runs.", "check_against_measurements": {"summary": "The work of adhesion was compared with published wetting, mostly read at second hand (Samsonov 1980, Xiao 1996, Nicholas 1998, Frage 2002, and others). Nearly all is of liquid drops, whose works were divided by 0.78, the median ratio of the liquids' measured tensions to the calculated surface energies. Only six pairs on these crystals were scored, too few for a verdict. Changes between Ag, Cu, Co and Ni on TiN were 0.89 J/m² off, against 1.68 for predicting none. The one change of substrate was 2.7 J/m² off, against a single doubtful angle for Co on ZrN, so the least change is supported only for a change of metal. On TiN and TiC, Ag, Cu, Co and Sn came out 0.5 to 1.2 J/m² too high. Pairs that reacted in the laboratory or were disputed were left out, though some are allowed here, such as Co on TiC. The angle was not scored, and the height is unchecked. Those six are all on the rock salt structure. Two that were found later, Cu on Mo₂C and Ag on Ti₂SnC, were missed by 0.1 and 0.2 J/m². The second was calculated to wet fully, so its value is just twice silver's surface energy. The other structures are unchecked, as are films of Sb, Bi and compounds.", "properties": {"work of adhesion": {"bar": "missed, with an error in a change of 1.30 J/m² where at most 0.45 was allowed, on 4 independent changes where 8 were needed", "least_change_taken_as_resolved": "1.5 J/m²"}}}, "work_of_adhesion_J_per_m2": 1.57, "work_to_part_J_per_m2": 1.57, "work_to_part_before_sides_relax_J_per_m2": 1.77, "work_to_part_by_PET_MAD_J_per_m2": 0.86, "given_back_as_sides_relax_J_per_m2": {"film": 0.01, "ceramic": 0.19}, "contact_angle_degrees": 78, "metal_surface_energy_J_per_m2": 1.29, "ceramic_surface_energy_mean_of_both_faces_J_per_m2": 1.52, "first_layer_above_highest_ceramic_atom_angstrom": 2.42, "first_layer_to_nearest_ceramic_atom": {"Ag–N": {"least_angstrom": 2.47, "mean_angstrom": 2.87, "film_atoms": 9, "film_atoms_near_the_least": 4, "near_means_within_angstrom": 0.35}, "Ag–Nb": {"least_angstrom": 2.86, "mean_angstrom": 3.0, "film_atoms": 9, "film_atoms_near_the_least": 9, "near_means_within_angstrom": 0.35}}, "in_the_top_angstrom_of_a_cell_of_the_bare_face": "1 N and 1 Nb", "area_angstrom2": 77.5, "film_principal_strains": [0.0186, 0.0186], "angle_as_laid_between_film_shortest_in_plane_bond_and_face_shortest_repeat_degrees": 45.0, "k_mesh": [3, 3, 1], "structure_relaxed_by_PET_MAD": {"cell_angstrom": [[6.227, 6.227, 0.0], [-6.227, 6.227, 0.0], [0.0, 0.0, 26.65]], "elements": ["N", "N", "N", "N", "N", "N", "N", "N", "Nb", "Nb", "Nb", "Nb", "Nb", "Nb", "Nb", "Nb", "N", "N", "N", "N", "N", "N", "N", "N", "Nb", "Nb", "Nb", "Nb", "Nb", "Nb", "Nb", "Nb", "N", "N", "N", "N", "N", "N", "N", "N", "Nb", "Nb", "Nb", "Nb", "Nb", "Nb", "Nb", "Nb", "N", "N", "N", "N", "N", "N", "N", "N", "Nb", "Nb", "Nb", "Nb", "Nb", "Nb", "Nb", "Nb", "Ag", "Ag", "Ag", "Ag", "Ag", "Ag", "Ag", "Ag", "Ag", "Ag", "Ag", "Ag", "Ag", "Ag", "Ag", "Ag", "Ag", "Ag", "Ag", "Ag", "Ag", "Ag", "Ag", "Ag", "Ag", "Ag", "Ag", "Ag", "Ag", "Ag", "Ag", "Ag", "Ag", "Ag", "Ag", "Ag"], "positions_angstrom": [[-1.573, 4.677, 5.5], [-1.573, 7.791, 5.5], [1.54, 1.564, 5.5], [1.54, 4.677, 5.5], [1.54, 7.791, 5.5], [1.54, 10.904, 5.5], [4.653, 4.677, 5.5], [4.653, 7.791, 5.5], [3.095, 9.346, 5.794], [-3.132, 6.233, 5.794], [6.209, 6.233, 5.794], [-0.018, 3.12, 5.794], [-0.018, 6.233, 5.794], [-0.018, 9.346, 5.794], [3.095, 3.12, 5.794], [3.095, 6.233, 5.794], [-3.113, 3.114, 7.846], [-3.113, 6.227, 7.846], [-0.0, 0.0, 7.846], [-0.0, 3.114, 7.846], [-0.0, 6.227, 7.846], [0.0, 9.34, 7.846], [3.114, 3.114, 7.846], [3.113, 6.227, 7.846], [-1.557, 4.67, 7.847], [-1.557, 7.784, 7.847], [1.557, 1.557, 7.847], [1.557, 4.67, 7.847], [1.557, 7.784, 7.847], [-4.67, 4.67, 7.847], [4.67, 4.67, 7.847], [-1.557, 1.557, 7.847], [-1.667, 4.591, 10.053], [-1.462, 7.893, 10.048], [1.443, 1.478, 10.053], [1.658, 4.782, 10.046], [1.446, 7.703, 10.048], [-4.575, 4.778, 10.046], [4.555, 4.593, 10.05], [-1.454, 1.671, 10.055], [-3.208, 3.023, 10.177], [-3.031, 6.346, 10.188], [-0.103, -0.083, 10.18], [0.086, 3.232, 10.178], [-0.094, 6.149, 10.205], [0.077, 9.451, 10.203], [3.02, 3.029, 10.194], [3.199, 6.348, 10.175], [-3.106, 3.128, 12.324], [-3.129, 6.211, 12.353], [-6.214, 6.244, 12.325], [-0.022, 3.092, 12.321], [0.015, 6.244, 12.394], [-0.019, 9.321, 12.396], [-3.096, 9.355, 12.36], [3.091, 6.209, 12.318], [-1.524, 4.719, 12.227], [-1.571, 7.746, 12.228], [-4.622, 7.82, 12.228], [1.508, 4.643, 12.213], [1.552, 7.821, 12.218], [-4.719, 4.633, 12.21], [-1.52, 10.903, 12.223], [-1.596, 1.52, 12.229], [2.291, 11.856, 15.033], [4.39, 9.807, 15.086], [0.236, 13.964, 15.093], [0.21, 9.772, 14.967], [2.33, 7.727, 15.114], [-1.837, 11.887, 15.096], [4.333, 13.945, 15.153], [6.445, 11.905, 14.978], [2.298, 16.054, 15.028], [2.277, 13.952, 17.09], [4.377, 11.862, 17.08], [6.465, 9.83, 17.051], [0.237, 11.848, 17.051], [2.281, 9.807, 17.061], [4.392, 7.73, 17.1], [-1.848, 9.809, 17.076], [0.226, 7.724, 17.067], [2.284, 5.642, 17.067], [2.298, 11.875, 19.112], [4.374, 9.799, 19.112], [0.223, 13.951, 19.112], [0.223, 9.799, 19.112], [2.298, 7.724, 19.112], [-1.853, 11.875, 19.112], [4.374, 13.951, 19.112], [6.45, 11.875, 19.112], [2.298, 16.026, 19.112], [2.298, 13.951, 21.15], [4.374, 11.875, 21.15], [6.45, 9.799, 21.15], [0.223, 11.875, 21.15], [2.298, 9.799, 21.15], [4.374, 7.724, 21.15], [-1.853, 9.799, 21.15], [0.223, 7.724, 21.15], [2.298, 5.648, 21.15]]}, "structure_relaxed_by_DFT": {"cell_angstrom": [[6.227, 6.227, 0.0], [-6.227, 6.227, 0.0], [0.0, 0.0, 26.65]], "elements": ["N", "N", "N", "N", "N", "N", "N", "N", "Nb", "Nb", "Nb", "Nb", "Nb", "Nb", "Nb", "Nb", "N", "N", "N", "N", "N", "N", "N", "N", "Nb", "Nb", "Nb", "Nb", "Nb", "Nb", "Nb", "Nb", "N", "N", "N", "N", "N", "N", "N", "N", "Nb", "Nb", "Nb", "Nb", "Nb", "Nb", "Nb", "Nb", "N", "N", "N", "N", "N", "N", "N", "N", "Nb", "Nb", "Nb", "Nb", "Nb", "Nb", "Nb", "Nb", "Ag", "Ag", "Ag", "Ag", "Ag", "Ag", "Ag", "Ag", "Ag", "Ag", "Ag", "Ag", "Ag", "Ag", "Ag", "Ag", "Ag", "Ag", "Ag", "Ag", "Ag", "Ag", "Ag", "Ag", "Ag", "Ag", "Ag", "Ag", "Ag", "Ag", "Ag", "Ag", "Ag", "Ag", "Ag", "Ag"], "positions_angstrom": [[-1.573, 4.677, 5.5], [-1.573, 7.791, 5.5], [1.54, 1.564, 5.5], [1.54, 4.677, 5.5], [1.54, 7.791, 5.5], [1.54, 10.904, 5.5], [4.653, 4.677, 5.5], [4.653, 7.791, 5.5], [3.095, 9.346, 5.794], [-3.132, 6.233, 5.794], [6.209, 6.233, 5.794], [-0.018, 3.12, 5.794], [-0.018, 6.233, 5.794], [-0.018, 9.346, 5.794], [3.095, 3.12, 5.794], [3.095, 6.233, 5.794], [-3.113, 3.114, 7.846], [-3.113, 6.227, 7.846], [0.0, 0.0, 7.846], [0.0, 3.114, 7.846], [0.0, 6.227, 7.846], [0.0, 9.34, 7.846], [3.114, 3.114, 7.846], [3.113, 6.227, 7.846], [-1.557, 4.67, 7.847], [-1.557, 7.784, 7.847], [1.557, 1.557, 7.847], [1.557, 4.67, 7.847], [1.557, 7.784, 7.847], [-4.67, 4.67, 7.847], [4.67, 4.67, 7.847], [-1.557, 1.557, 7.847], [-1.709, 4.645, 10.052], [-1.425, 7.774, 10.064], [1.414, 1.559, 10.043], [1.702, 4.667, 10.046], [1.409, 7.765, 10.07], [-4.533, 4.675, 10.064], [4.53, 4.689, 10.068], [-1.401, 1.556, 10.046], [-3.112, 2.95, 10.169], [-3.126, 6.367, 10.146], [0.001, -0.148, 10.097], [-0.001, 3.259, 10.118], [-0.011, 6.066, 10.2], [-0.006, 9.476, 10.217], [3.108, 2.978, 10.179], [3.123, 6.393, 10.132], [-3.11, 3.157, 12.365], [-3.114, 6.211, 12.312], [-6.223, 6.205, 12.157], [-0.002, 3.093, 12.247], [0.004, 6.283, 12.406], [-0.008, 9.297, 12.492], [-3.113, 9.383, 12.411], [3.106, 6.209, 12.253], [-1.5, 4.738, 12.198], [-1.56, 7.814, 12.218], [-4.556, 7.835, 12.196], [1.504, 4.704, 12.187], [1.53, 7.835, 12.222], [-4.682, 4.55, 12.206], [-1.533, 10.772, 12.215], [-1.672, 1.611, 12.205], [2.306, 11.936, 14.868], [4.372, 9.823, 14.918], [0.214, 13.987, 14.862], [0.225, 9.832, 14.893], [2.332, 7.75, 14.996], [-1.846, 11.936, 14.904], [4.363, 13.978, 15.056], [6.45, 11.916, 14.863], [2.315, 16.05, 14.886], [2.264, 13.985, 16.912], [4.383, 11.878, 16.911], [6.465, 9.842, 16.875], [0.238, 11.905, 16.88], [2.292, 9.858, 16.897], [4.406, 7.758, 16.92], [-1.842, 9.863, 16.911], [0.244, 7.754, 16.922], [2.293, 5.656, 16.899], [2.305, 11.907, 18.9], [4.381, 9.831, 18.9], [0.23, 13.982, 18.9], [0.23, 9.831, 18.9], [2.305, 7.755, 18.9], [-1.846, 11.907, 18.9], [4.381, 13.982, 18.9], [6.456, 11.907, 18.9], [2.305, 16.058, 18.9], [2.305, 13.982, 20.938], [4.381, 11.907, 20.938], [6.456, 9.831, 20.938], [0.23, 11.907, 20.938], [2.305, 9.831, 20.938], [4.381, 7.755, 20.938], [-1.846, 9.831, 20.938], [0.23, 7.755, 20.938], [2.305, 5.68, 20.938]]}, "run_times": ["search of a film's placings with PET-MAD (100 atoms): 49 s on 16 vCPUs (AMD EPYC).", "r²SCAN+rVV10 relaxation of a slab, 5 runs (36 to 100 atoms): 43 to 1,418 s each on 16 vCPUs (AMD EPYC, Intel Xeon)."]}